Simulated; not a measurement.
{"formula": "LaMo3(BO3)4", "space_group": "R32", "property": "infrared spectrum", "method": {"name": "r²SCAN+U (U = 2.7 eV on Mo), from the harmonic vibrations at Γ and the Born charges, with those charges from Berry phases, and with the electronic permittivity in HSE06", "program": "dft", "known_error": "In our tests of r²SCAN on 200 measured infrared and Raman lines of 41 crystals, half of the frequencies were within 1.6% and nine in ten within 7%, soft ones worst, but no intensity was compared with a measurement; none of those tests was on a magnet."}, "notes": ["In our tests HSE06's electronic permittivity was 5% below the measured one in MnO, and 7 to 25% below PBEsol+U's in four oxides.", "By symmetry, the optical modes are 7A1, seen in Raman spectra alone; 12A2, seen in infrared spectra alone; and 19E, seen in both Raman and infrared spectra.", "Only a few kinds of bond are examined in naming a mode's motion, so it may also stretch others.", "The magnetic order has less symmetry than the atoms, and the modes are averaged over its domains, so any splitting that it causes is left out.", "The lines are at their harmonic, transverse frequencies. Stability away from Γ wasn't calculated. Intensities are areas, averaged over directions and for a mole of the formula as it's written. A relative one has the largest as 100, and is null where symmetry forbids the line. Brackets give the direction of the field that is absorbed. Only the main shares of the kinetic energy are given.", "The remaining notes are on the crystal's structure and ground state.", "The gap in r²SCAN+U may be too narrow, but a U on Mo or W can also open a gap in a crystal that is really a metal.", "r²SCAN+U can choose the wrong magnetic order, or give one to a crystal that really has none."], "caution": "The crystal's structure or ground state is in some doubt; see the notes after the results.", "structure": {"cell": {"a": 9.876, "c": 8.031}, "sites": [["La", "3a", 0, 0, 0], ["Mo", "9d", 0.5529, 0, 0], ["B", "3b", 0, 0, 0.5], ["B", "9e", 0.4443, 0, 0.5], ["O", "9e", 0.5847, 0, 0.5], ["O", "9e", 0.8608, 0, 0.5], ["O", "18f", 0.0231, 0.2149, 0.1783]], "relaxed_in": "r²SCAN+U (U = 2.7 eV on Mo)", "starting_structure": "a calculated one from the Alexandria database"}, "values": {"infrared_active_lines": 31, "strongest_line_cm-1": 1203, "its_intensity_km_per_mol": 7001, "total_intensity_km_per_mol": 20176, "highest_polar_longitudinal_frequency_cm-1": 1428, "lines": [{"frequency_cm-1": 44, "symmetry": "A2 (∥ c)", "relative_intensity": 0, "raman_active": false, "kinetic_energy": "La 46%, O 37%, Mo 16%"}, {"frequency_cm-1": 73, "symmetry": "E (⊥ c)", "relative_intensity": 2, "raman_active": true, "kinetic_energy": "La 55%, O 24%, Mo 20%"}, {"frequency_cm-1": 141, "symmetry": "A1", "relative_intensity": null, "raman_active": true, "kinetic_energy": "Mo 62%, O 30%"}, {"frequency_cm-1": 144, "symmetry": "E (⊥ c)", "relative_intensity": 0, "raman_active": true, "kinetic_energy": "Mo 61%, O 27%"}, {"frequency_cm-1": 155, "symmetry": "A2 (∥ c)", "relative_intensity": 0, "raman_active": false, "kinetic_energy": "Mo 52%, O 36%"}, {"frequency_cm-1": 163, "symmetry": "E (⊥ c)", "relative_intensity": 0, "raman_active": true, "kinetic_energy": "O 57%, Mo 34%"}, {"frequency_cm-1": 174, "symmetry": "A2 (∥ c)", "relative_intensity": 0, "raman_active": false, "kinetic_energy": "O 70%"}, {"frequency_cm-1": 200, "symmetry": "E (⊥ c)", "relative_intensity": 0, "raman_active": true, "kinetic_energy": "O 49%, Mo 38%"}, {"frequency_cm-1": 209, "symmetry": "A2 (∥ c)", "relative_intensity": 0, "raman_active": false, "kinetic_energy": "O 79%"}, {"frequency_cm-1": 220, "symmetry": "A2 (∥ c)", "relative_intensity": 0, "raman_active": false, "kinetic_energy": "O 82%", "motion": "turns BO₃ groups"}, {"frequency_cm-1": 232, "symmetry": "E (⊥ c)", "relative_intensity": 1, "raman_active": true, "kinetic_energy": "O 86%", "motion": "turns BO₃ groups"}, {"frequency_cm-1": 250, "symmetry": "E (⊥ c)", "relative_intensity": 4, "raman_active": true, "kinetic_energy": "O 78%, Mo 15%"}, {"frequency_cm-1": 282, "symmetry": "A1", "relative_intensity": null, "raman_active": true, "kinetic_energy": "O 77%, Mo 22%"}, {"frequency_cm-1": 283, "symmetry": "E (⊥ c)", "relative_intensity": 2, "raman_active": true, "kinetic_energy": "O 89%"}, {"frequency_cm-1": 289, "symmetry": "A2 (∥ c)", "relative_intensity": 5, "raman_active": false, "kinetic_energy": "O 76%", "motion": "shifts BO₃ groups"}, {"frequency_cm-1": 327, "symmetry": "E (⊥ c)", "relative_intensity": 0, "raman_active": true, "kinetic_energy": "O 86%", "motion": "turns BO₃ groups"}, {"frequency_cm-1": 376, "symmetry": "A2 (∥ c)", "relative_intensity": 0, "raman_active": false, "kinetic_energy": "O 63%, Mo 21%, B 16%", "motion": "stretches Mo–O"}, {"frequency_cm-1": 395, "symmetry": "E (⊥ c)", "relative_intensity": 5, "raman_active": true, "kinetic_energy": "O 66%, Mo 22%", "motion": "stretches Mo–O"}, {"frequency_cm-1": 402, "symmetry": "A2 (∥ c)", "relative_intensity": 12, "raman_active": false, "kinetic_energy": "O 59%, Mo 25%, B 17%", "motion": "stretches Mo–O"}, {"frequency_cm-1": 419, "symmetry": "E (⊥ c)", "relative_intensity": 31, "raman_active": true, "kinetic_energy": "O 64%, Mo 28%", "motion": "stretches Mo–O"}, {"frequency_cm-1": 433, "symmetry": "E (⊥ c)", "relative_intensity": 0, "raman_active": true, "kinetic_energy": "O 70%, Mo 21%", "motion": "stretches Mo–O"}, {"frequency_cm-1": 458, "symmetry": "A1", "relative_intensity": null, "raman_active": true, "kinetic_energy": "O 77%, Mo 15%", "motion": "stretches Mo–O"}, {"frequency_cm-1": 592, "symmetry": "E (⊥ c)", "relative_intensity": 0, "raman_active": true, "kinetic_energy": "O 89%", "motion": "bends BO₃ groups"}, {"frequency_cm-1": 629, "symmetry": "A1", "relative_intensity": null, "raman_active": true, "kinetic_energy": "O 91%", "motion": "bends BO₃ groups"}, {"frequency_cm-1": 638, "symmetry": "E (⊥ c)", "relative_intensity": 0, "raman_active": true, "kinetic_energy": "O 90%", "motion": "bends BO₃ groups"}, {"frequency_cm-1": 653, "symmetry": "A2 (∥ c)", "relative_intensity": 0, "raman_active": false, "kinetic_energy": "O 90%", "motion": "bends BO₃ groups"}, {"frequency_cm-1": 671, "symmetry": "E (⊥ c)", "relative_intensity": 3, "raman_active": true, "kinetic_energy": "O 86%", "motion": "bends BO₃ groups"}, {"frequency_cm-1": 697, "symmetry": "A2 (∥ c)", "relative_intensity": 15, "raman_active": false, "kinetic_energy": "B 74%, O 26%", "motion": "bends BO₃ groups"}, {"frequency_cm-1": 731, "symmetry": "E (⊥ c)", "relative_intensity": 0, "raman_active": true, "kinetic_energy": "B 67%, O 32%", "motion": "bends BO₃ groups"}, {"frequency_cm-1": 741, "symmetry": "A2 (∥ c)", "relative_intensity": 3, "raman_active": false, "kinetic_energy": "B 72%, O 28%", "motion": "bends BO₃ groups"}, {"frequency_cm-1": 979, "symmetry": "E (⊥ c)", "relative_intensity": 0, "raman_active": true, "kinetic_energy": "O 100%", "motion": "stretches B–O symmetrically"}, {"frequency_cm-1": 981, "symmetry": "A1", "relative_intensity": null, "raman_active": true, "kinetic_energy": "O 100%", "motion": "stretches B–O symmetrically"}, {"frequency_cm-1": 992, "symmetry": "A1", "relative_intensity": null, "raman_active": true, "kinetic_energy": "O 100%", "motion": "stretches B–O symmetrically"}, {"frequency_cm-1": 1203, "symmetry": "E (⊥ c)", "relative_intensity": 100, "raman_active": true, "kinetic_energy": "B 74%, O 26%", "motion": "stretches B–O antisymmetrically"}, {"frequency_cm-1": 1212, "symmetry": "A1", "relative_intensity": null, "raman_active": true, "kinetic_energy": "B 75%, O 25%", "motion": "stretches B–O antisymmetrically"}, {"frequency_cm-1": 1238, "symmetry": "E (⊥ c)", "relative_intensity": 28, "raman_active": true, "kinetic_energy": "B 74%, O 26%", "motion": "stretches B–O antisymmetrically"}, {"frequency_cm-1": 1308, "symmetry": "A2 (∥ c)", "relative_intensity": 1, "raman_active": false, "kinetic_energy": "B 74%, O 26%", "motion": "stretches B–O antisymmetrically"}, {"frequency_cm-1": 1323, "symmetry": "E (⊥ c)", "relative_intensity": 69, "raman_active": true, "kinetic_energy": "B 74%, O 26%", "motion": "stretches B–O antisymmetrically"}]}, "ground_state": {"method": "r²SCAN+U", "program": "dft", "energy_above_hull_meV_per_atom": 27, "magnetic_order": "antiferromagnetic"}, "notes_on_the_results": {"notes": ["The Born charges, as means over directions and each element's atoms, are 4.22 for La, 3.42 for Mo, 2.46 for B and −2.03 for O. A line's dipole needn't follow from the mean Born charges, since their principal values run from 0.58 to 3.56 for B and from −3.16 to −0.87 for O.", "The remaining notes are on the crystal's structure and ground state.", "A U works against bonds between atoms of Mo or W, and favours moments in their place. In this crystal, atoms of Mo or W have moments, and their polyhedra share edges or faces. Not all such neighbours really bond. But if these do, their moments, their couplings and the gap may be false, and a form with shorter bonds may be more stable. An oxide may also seem much more stable than it is: of 36 with such moments, the U lowered the energy above the hull in 28, and by over 100 meV per atom in 11."]}, "run_times": {"this_property": ["r²SCAN+U finite-difference Γ-point phonons with their ground state (40 atoms, 24 k-points, spin-polarised): 16 min on 16 vCPUs (AMD EPYC).", "r²SCAN+U single point with Berry-phase polarisation, 67 runs (40 atoms, 32 k-points, spin-polarised): 22 to 51 s each on 16 vCPUs (AMD EPYC), summing to 44 min.", "HSE06 single point (40 atoms, 9 k-points, spin-polarised): 36 s on 16 vCPUs (AMD EPYC).", "HSE06 DFPT permittivity and Born charges with their ground state (40 atoms, 9 k-points, further k-points of its own for the field's response, spin-polarised): 4.8 min on 32 vCPUs (AMD EPYC).", "Together these used 19 vCPU-hours."]}}